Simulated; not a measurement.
{"formula": "SrHfN2", "space_group": "R-3m", "property": "point defect", "of": {"defect": "La on Sr's site"}, "method": {"name": "HSE06 supercell at one k-point, with the atoms held where r²SCAN left them after a search in PBEsol, and corrected for its size", "program": "VASP 6.6.1, with our DFT code for the band gap and the permittivities, and pydefect 0.10.1 for the correction", "known_error": "Twenty donors' levels were 0.13 eV from measured ones on average, but the eight deeper than 0.1 eV were 0.3 off and the worst 1.2."}, "notes": ["Charges from +1 to −1 were calculated, in a supercell of 64 atoms whose images lie 9.7 Å apart. There, at one mean-value k-point, away from Γ, VASP relaxed nine defect structures with PBEsol, and then, with r²SCAN, the best at each charge that the defect held. A relaxation stops, often at its first step in the second functional, once it is predicted to gain under 4 meV more in the first or 8 meV in the second, and that gain is counted. One that runs out of steps may have up to 50 meV left. The size correction (after Kumagai and Oba) uses a static permittivity of 39 to 143 by axis.", "Only the nearest neighbours are listed, so longer bonds may be left out.", "A shallow level's depth isn't the hybrid's own, since the model takes its mass and permittivity from the study in r²SCAN.", "The remaining notes are on the crystal's structure and ground state.", "A real form can lie above another if it is made at high pressure or temperature. DFT can also misrank two forms, as r²SCAN puts rutile above anatase, and hcp Co above bcc."], "caution": "Some of these results are doubtful; see the notes after them.", "values": {"host_band_gap_eV": 1.19, "stable_charges": [1, 0], "transition_levels": [{"charges": "+1/0", "above_valence_band_eV": 1.19, "below_conduction_band_eV": 0.0, "kind": "shallow donor"}]}, "structure": {"cell": {"a": 3.341, "c": 17.712}, "sites": [["Sr", "3a", 0, 0, 0], ["Hf", "3b", 0, 0, 0.5], ["N", "6c", 0, 0, 0.2328]], "relaxed_in": "r²SCAN", "starting_structure": "a calculated one from the Materials Project"}, "ground_state": {"method": "r²SCAN", "program": "our DFT code", "energy_above_hull_meV_per_atom": 17, "magnetic_order": "none"}, "notes_on_the_results": {"notes": ["VASP then ran HSE06 on two of the defect's structures and on the perfect cell, with the atoms held. Those are the states that were stable in r²SCAN or might become so, with any other spin that lay lowest in PBEsol but that neither of the two could hold, and the hybrid hasn't tested any other charge. The valence-band top is the perfect cell's highest level, moved by r²SCAN's step from its k-point to the true top, and the gap of 1.2 eV is HSE06's by our DFT code. These values leave out spin–orbit coupling, which narrows the ground state's gap by 0.04 eV.", "As the Fermi level rises through the gap, the defect's charge goes from +1 to 0. (+1/0) is shallow: no deeper state of its electron was found, and a hydrogen-like model with a calculated band mass of 0.29 free-electron masses binds it by under 0.01 eV. No negative state was found to be stable in the gap.", "Counting from the valence-band top, the study from r²SCAN's energies, in the same gap, has (+1/0) shallow, under 0.01 eV from the conduction-band bottom by a hydrogen-like model.", "At a charge of +1, it has 6 N at 2.54 to 2.59 Å, where Sr had 6 N at 2.63 Å.", "In HSE06 some of the charge is in a band at a charge of 0, so that state is left out.", "Where La has a partly filled d or f shell, its levels are less sure, since its structures and spins come from semilocal functionals, and a hybrid too can misplace such a shell. At a charge of −1 the extra electrons spread widely from each of the search's usual starting structures that settled in PBEsol, whose conduction band lies too low. So three distorted starting structures were relaxed again at a k-point where that band lies 1.23 eV higher. None gave a settled structure with those electrons localised in the gap. A DX centre isn't ruled out.", "These further numbers aren't settled. A state at a charge of 0 isn't counted, since some of the charge is in a band. If it is counted, then by HSE06's own states, at +1 and 0, (+1/0) lies 0.52 eV inside the conduction band. The energy of so spread an electron depends on the cell. At its one k-point, the perfect crystal's lowest empty level lies 0.82 eV above the conduction-band bottom, and the electron gains up to 0.14 eV by exchange with itself.", "The remaining notes are on the crystal's structure and ground state.", "The crystal lies 17 meV per atom above another structure of this formula, one from the Materials Project in space group P4/nmm.", "At its size, the gap in r²SCAN is typically 20 to 40% too narrow, by our tests, and can be under half the real one."]}, "run_times": {"this_property": ["Our DFT code, r²SCAN single point (4 atoms, 196 k-points): 7 s on 4 vCPUs (Intel Xeon).", "Our DFT code, HSE06 single point (4 atoms, 256 k-points): 21 s on 16 vCPUs (AMD EPYC).", "Our DFT code, r²SCAN single point with band energies (4 atoms, 432 k-points, bands at 4 k-points): 10 s on 4 vCPUs (Intel Xeon).", "Our DFT code, r²SCAN DFPT Γ-point phonons, permittivity and Born charges with their ground state (4 atoms, 400 k-points, 1,350-point k-mesh for the density and further k-points of its own for the field's response): 3.5 min on 4 vCPUs (AMD EPYC).", "pydefect, finite-size charge corrections, 9 runs: 2 to 3 s each on 4 vCPUs, summing to 22 s.", "Its runs, timed or not, include those on the perfect crystal, and the semilocal search for the defect's structures."]}}